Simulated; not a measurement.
{"material": "amorphous SiO₂/largely crystalline HfO₂ with an oxide layer of 50% Sc and 50% Tc", "family": "dipole layers between amorphous silica and largely crystalline hafnia", "design": {"dopant": "Sc", "codopant": "Tc", "share": 50}, "added_cations_1e14_per_cm2": {"Sc": 3.63, "Tc": 3.63}, "method": "Learned potentials made this structure. NEP89 quenched the two films, and PET-MAD relaxed them, and then, with every mass set to 25 u, melted the middle of the stack at 5000 K, held it at 3200 K for 4.5 ps, cooled it to 1400 K in 9 ps and then to 100 K, and relaxed it. r²SCAN at 500 eV (PAW, Γ point, dipole correction) then relaxed it for up to 12 steps, towards 0.12 eV/Å. Atoms tagged 0 stayed where the potentials put them, and those tagged 2 moved as one body. The undoped stacks' and crystalline oxides' values were calculated beforehand in the DFT code, with the same PAW files. A threshold shift is the vacuum step of a blank, which is the same stack with a layer of HfO₂, less this stack's. In trials with Tc alone, no chain of bonds joined the silica to the hafnia in 8 of 11 cells. The shift of such a cell is that of two separate faces with the oxide between them, and not of a bonded gate stack.", "check_against_measurements": "This method missed its check: for six elements, differences between mean shifts were 0.32 V off, where 0.25 was allowed and predicting no change gives 0.44. That supports a large change's direction, and not its size. The other quantities are unchecked. Measured with Sc alone, in other stacks: −0.05 V for a whole film of its oxide, with fixed charge taken out (Adachi et al., ECS Transactions 11(4), 157, 2007). No measured shift was compared for Tc.", "limits": "There is no silicon channel, gate metal or fixed charge, and the layer was put at the interface by hand. The potentials have no explicit long-range electrostatics. PET-MAD's energies favour large dipoles more than r²SCAN's do, so it probably exaggerates differences between layers. The slab's free faces can set its gap. The melt's height is fixed by an assumed volume for each oxide, which the added thickness mostly repeats.", "note": "This is one small glass. Its step scatters from glass to glass by 0.6 to 1.2 V, depending on the layer, so only the mean of many is a prediction. A state's shares are as the DFT code divides it among the atoms, and another division would give other shares.", "zero_of_the_shifts": "The blank only adds HfO₂ to HfO₂, which should shift nothing, yet its vacuum step lies 0.26 ± 0.05 V from that of the stack with no layer, for an unknown cause. So the zero of these shifts is unsure by about that much, and those from the blank were mostly more negative than the measured ones. This layer's mean shift is negative from the blank and positive from the stack with no layer, so the calculation doesn't show which way it moves a threshold.", "threshold_shift_of_all_cells_V": {"mean": -0.241, "standard_error": 0.084, "cells": 105, "mean_from_the_stack_with_no_layer": 0.039}, "r2SCAN": {"vacuum_step_hafnia_less_silica_eV": -0.158, "slab_gap_eV": 0.269, "highest_filled_state_shares": {"Si": 0.0, "O": 0.96, "Hf": 0.04, "Sc": 0.0, "Tc": 0.0}, "lowest_empty_state_shares": {"Si": 0.02, "O": 0.49, "Hf": 0.0, "Sc": 0.0, "Tc": 0.49}, "threshold_shift_V": -1.536, "largest_force_left_eV_per_angstrom": 0.328, "dopants": {"Sc": {"effective_coordination_number": 4.8, "oxygen_bond_angstrom": 2.063, "share_of_its_oxygens_on_Si": 0.48, "share_of_its_oxygens_on_Hf": 0.67}, "Tc": {"effective_coordination_number": 3.89, "oxygen_bond_angstrom": 1.721, "share_of_its_oxygens_on_Si": 0.24, "share_of_its_oxygens_on_Hf": 0.29}}, "Si_O_Si_bridges": 38, "oxygens_on_one_Si": 20, "O_O_bonds": 0}, "structure_from_the_learned_potentials": {"cell_angstrom": [10.5, 10.5, 31.0], "elements": "Si O O O O O Si O O O O O Si Si O Si O O O Si O O O Si O Si Si Si O O Si Si O Si Si Si O O O Si Si O Si O O Si O O O O O Si O Si O O O O Si O Si O Si O O O O O O O O O O O O O O O Hf Hf O O O O O Hf Hf Hf Hf O O O O O O O Hf O Hf Hf O Hf O Hf Hf O O O O O Hf O O O O O O Hf O O O Hf O O Hf Hf O Hf O O Hf O Hf Hf O Hf O O O O O O Hf Hf O Sc O O Tc O O O O O O Sc O Sc Tc O O Sc O Tc O O O Tc O O O O", "tags": "1101111100111111100001001000011101100010000010000010101010100010111001111112221212212121112122112122222122211121121221121211111222122122111222111111111111111111111111111111", "positions_angstrom": [[9.878, 1.894, 14.453], [1.908, 4.971, 13.463], [5.498, 1.942, 8.008], [6.111, 1.271, 14.864], [0.136, 8.311, 14.359], [3.542, 7.65, 10.361], [2.453, 6.679, 9.66], [3.528, 10.402, 14.929], [8.62, 5.064, 6.908], [3.021, 6.167, 8.214], [3.098, 10.02, 11.305], [0.208, 4.522, 16.337], [3.659, 8.562, 11.687], [9.18, 3.892, 16.29], [5.075, 8.525, 12.384], [2.122, 1.772, 20.955], [7.497, 7.597, 11.891], [2.45, 4.68, 6.005], [6.457, 4.384, 8.237], [3.416, 8.642, 6.469], [3.221, 0.674, 7.648], [8.013, 6.101, 9.548], [1.993, 8.897, 7.265], [6.089, 3.212, 7.186], [0.162, 6.475, 12.161], [8.752, 9.887, 7.53], [2.376, 6.126, 6.699], [6.188, 8.374, 8.02], [5.011, 3.895, 6.182], [3.866, 1.67, 10.13], [1.218, 5.157, 12.045], [3.304, 1.099, 11.531], [9.232, 0.253, 6.23], [6.995, 7.004, 10.484], [6.616, 8.23, 17.242], [0.744, 7.982, 7.792], [3.233, 3.182, 8.001], [9.786, 8.64, 7.702], [1.091, 7.528, 9.327], [7.53, 5.58, 8.024], [8.826, 3.444, 6.809], [0.48, 1.343, 7.848], [0.002, 1.269, 6.288], [3.533, 9.895, 5.439], [2.134, 5.523, 10.748], [3.462, 3.5, 6.401], [7.404, 2.807, 6.338], [4.726, 8.61, 7.402], [8.807, 0.345, 8.849], [3.287, 2.171, 5.494], [1.959, 8.213, 17.999], [3.953, 1.818, 8.55], [8.909, 3.178, 14.858], [2.821, 0.724, 6.042], [0.311, 3.898, 11.661], [9.991, 2.781, 5.881], [2.178, 6.257, 15.963], [9.069, 2.975, 8.351], [6.532, 8.194, 13.147], [6.768, 6.92, 7.602], [9.789, 1.638, 8.908], [0.836, 6.633, 6.861], [0.395, 2.288, 11.75], [7.237, 9.408, 7.356], [1.937, 1.813, 11.978], [10.424, 1.731, 10.339], [9.87, 1.725, 12.833], [3.229, 7.18, 5.788], [1.272, 0.677, 5.527], [7.178, 9.503, 13.745], [5.838, 5.885, 10.936], [6.303, 8.244, 9.646], [3.551, 1.571, 21.726], [8.857, 5.311, 22.017], [8.782, 1.851, 21.916], [10.058, 5.367, 25.512], [2.001, 5.373, 25.551], [7.569, 3.625, 23.743], [2.536, 8.905, 20.045], [0.853, 0.118, 25.132], [9.404, 0.571, 15.163], [10.096, 3.617, 23.555], [2.002, 8.867, 25.552], [3.609, 8.963, 21.822], [4.803, 5.379, 25.493], [10.079, 0.389, 21.334], [3.434, 8.872, 24.017], [9.858, 3.606, 21.408], [1.924, 3.981, 15.262], [0.898, 2.056, 21.978], [4.804, 1.878, 25.495], [1.257, 5.511, 18.576], [10.095, 7.119, 23.555], [4.844, 7.124, 23.535], [3.575, 2.77, 14.684], [4.811, 4.638, 15.964], [8.686, 5.375, 24.039], [1.567, 0.297, 20.39], [8.686, 1.875, 24.039], [0.854, 7.12, 25.134], [7.571, 7.127, 23.744], [6.094, 0.127, 25.127], [4.803, 8.876, 25.491], [5.539, 0.212, 18.083], [0.855, 3.619, 25.134], [2.315, 0.119, 23.734], [4.843, 3.622, 23.539], [8.446, 3.966, 19.86], [0.925, 8.12, 20.756], [3.697, 5.484, 21.926], [6.096, 3.626, 25.126], [8.84, 0.057, 19.788], [6.297, 1.034, 20.001], [7.243, 5.377, 25.556], [2.204, 3.027, 19.912], [2.318, 3.622, 23.737], [10.058, 8.875, 25.511], [7.258, 5.325, 18.959], [6.22, 6.065, 20.43], [2.005, 1.868, 25.551], [7.343, 0.886, 17.492], [6.096, 7.127, 25.124], [6.538, 4.481, 13.454], [4.05, 4.681, 18.972], [2.711, 5.152, 20.264], [4.944, 7.14, 21.417], [9.103, 8.902, 21.877], [3.435, 1.872, 24.02], [7.246, 1.878, 25.561], [7.567, 0.128, 23.745], [4.542, 3.51, 17.502], [7.243, 8.878, 25.557], [3.434, 5.374, 24.019], [5.063, 0.096, 21.32], [2.315, 7.122, 23.732], [8.685, 8.878, 24.038], [9.361, 2.785, 17.48], [6.31, 6.638, 17.39], [6.169, 8.875, 21.433], [4.842, 0.125, 23.538], [10.063, 1.869, 25.508], [10.094, 0.115, 23.552], [9.976, 6.907, 21.37], [8.116, 1.96, 19.038], [6.656, 3.129, 11.073], [7.846, 8.822, 20.215], [8.07, 4.984, 16.65], [2.475, 8.03, 12.755], [4.429, 1.26, 14.565], [0.726, 5.168, 21.049], [8.717, 7.003, 19.788], [4.533, 1.527, 16.971], [5.556, 9.313, 16.578], [0.89, 2.402, 14.794], [4.428, 1.219, 12.712], [0.759, 3.276, 18.268], [0.076, 9.313, 11.816], [6.422, 5.623, 15.536], [5.836, 4.329, 11.902], [6.44, 3.53, 18.375], [4.107, 10.202, 19.545], [7.683, 10.238, 15.542], [2.422, 3.334, 17.129], [1.248, 6.776, 17.317], [10.209, 7.198, 16.865], [6.263, 7.044, 14.232], [4.225, 3.889, 12.064], [0.657, 8.105, 12.797], [10.184, 2.224, 19.748], [7.991, 8.536, 16.488], [3.493, 7.114, 19.959], [6.517, 8.847, 18.754]]}, "structure_after_r2SCAN": {"cell_angstrom": [10.5, 10.5, 31.0], "elements": "Si O O O O O Si O O O O O Si Si O Si O O O Si O O O Si O Si Si Si O O Si Si O Si Si Si O O O Si Si O Si O O Si O O O O O Si O Si O O O O Si O Si O Si O O O O O O O O O O O O O O O Hf Hf O O O O O Hf Hf Hf Hf O O O O O O O Hf O Hf Hf O Hf O Hf Hf O O O O O Hf O O O O O O Hf O O O Hf O O Hf Hf O Hf O O Hf O Hf Hf O Hf O O O O O O Hf Hf O Sc O O Tc O O O O O O Sc O Sc Tc O O Sc O Tc O O O Tc O O O O", "tags": "1101111100111111100001001000011101100010000010000010101010100010111001111112221212212121112122112122222122211121121221121211111222122122111222111111111111111111111111111111", "positions_angstrom": [[9.953, 1.892, 14.408], [1.958, 5.106, 13.41], [5.498, 1.942, 8.008], [6.073, 1.362, 14.739], [0.074, 8.443, 14.246], [3.519, 7.611, 10.4], [2.435, 6.67, 9.653], [3.419, 10.511, 14.76], [8.62, 5.064, 6.908], [3.021, 6.167, 8.214], [3.128, 10.047, 11.286], [0.06, 4.63, 16.136], [3.685, 8.603, 11.665], [9.01, 4.039, 15.961], [5.101, 8.566, 12.343], [1.704, 2.109, 20.832], [7.521, 7.627, 11.873], [2.45, 4.68, 6.005], [6.457, 4.384, 8.237], [3.416, 8.642, 6.469], [3.221, 0.674, 7.648], [8.015, 6.104, 9.546], [1.993, 8.897, 7.265], [6.089, 3.212, 7.186], [0.14, 6.488, 12.155], [8.752, 9.887, 7.53], [2.376, 6.126, 6.699], [6.188, 8.374, 8.02], [5.011, 3.895, 6.182], [3.918, 1.653, 10.116], [1.202, 5.137, 12.025], [3.389, 1.132, 11.559], [9.232, 0.253, 6.23], [7.004, 7.011, 10.486], [6.411, 8.416, 17.124], [0.744, 7.982, 7.792], [3.233, 3.182, 8.001], [9.786, 8.64, 7.702], [1.089, 7.543, 9.326], [7.53, 5.58, 8.024], [8.826, 3.444, 6.809], [0.48, 1.343, 7.848], [0.002, 1.269, 6.288], [3.533, 9.895, 5.439], [2.039, 5.487, 10.677], [3.462, 3.5, 6.401], [7.404, 2.807, 6.338], [4.726, 8.61, 7.402], [8.807, 0.345, 8.849], [3.287, 2.171, 5.494], [1.551, 8.477, 17.794], [3.953, 1.818, 8.55], [8.918, 3.159, 14.6], [2.821, 0.724, 6.042], [0.278, 3.862, 11.768], [9.991, 2.781, 5.881], [1.976, 6.465, 15.857], [9.069, 2.975, 8.351], [6.56, 8.268, 13.114], [6.768, 6.92, 7.602], [9.789, 1.638, 8.908], [0.836, 6.633, 6.861], [0.438, 2.243, 11.755], [7.237, 9.408, 7.356], [1.987, 1.832, 11.915], [10.433, 1.771, 10.323], [9.982, 1.53, 12.815], [3.229, 7.18, 5.788], [1.272, 0.677, 5.527], [7.247, 9.552, 13.711], [5.843, 5.897, 10.957], [6.298, 8.24, 9.642], [3.14, 1.909, 21.574], [8.454, 5.662, 21.862], [8.38, 2.214, 21.765], [9.621, 5.729, 25.372], [1.564, 5.734, 25.411], [7.132, 3.986, 23.603], [2.113, 9.233, 19.848], [0.416, 0.479, 24.992], [9.456, 0.646, 15.25], [9.658, 3.978, 23.415], [1.565, 9.228, 25.412], [3.169, 9.324, 21.638], [4.365, 5.74, 25.353], [9.668, 0.753, 21.213], [2.996, 9.233, 23.877], [9.485, 3.965, 21.287], [1.925, 4.121, 15.226], [0.49, 2.405, 21.856], [4.367, 2.24, 25.355], [0.909, 5.755, 18.407], [9.658, 7.48, 23.415], [4.406, 7.485, 23.395], [3.547, 2.924, 14.498], [4.284, 4.857, 15.952], [8.249, 5.736, 23.899], [1.161, 0.63, 20.271], [8.248, 2.236, 23.899], [0.416, 7.481, 24.994], [7.134, 7.488, 23.604], [5.657, 0.488, 24.987], [4.365, 9.238, 25.351], [5.262, 0.347, 17.943], [0.417, 3.98, 24.994], [1.878, 0.48, 23.594], [4.406, 3.984, 23.399], [8.126, 4.303, 19.712], [0.493, 8.416, 20.484], [3.259, 5.857, 21.788], [5.658, 3.987, 24.986], [8.434, 0.408, 19.66], [5.885, 1.309, 19.795], [6.805, 5.738, 25.416], [1.804, 3.373, 19.804], [1.88, 3.984, 23.597], [9.621, 9.237, 25.371], [6.909, 5.744, 19.047], [5.793, 6.354, 20.452], [1.567, 2.23, 25.411], [7.013, 1.132, 17.338], [5.658, 7.488, 24.984], [6.119, 4.466, 13.516], [3.744, 4.977, 18.915], [2.312, 5.49, 20.138], [4.49, 7.516, 21.318], [8.718, 9.246, 21.725], [2.997, 2.233, 23.88], [6.808, 2.24, 25.421], [7.13, 0.49, 23.605], [4.248, 3.754, 17.529], [6.805, 9.239, 25.417], [2.996, 5.735, 23.879], [4.619, 0.443, 21.164], [1.877, 7.483, 23.592], [8.248, 9.239, 23.898], [9.03, 3.065, 17.296], [6.164, 6.805, 17.289], [5.742, 9.239, 21.288], [4.405, 0.486, 23.398], [9.625, 2.23, 25.368], [9.656, 0.477, 23.412], [9.582, 7.257, 21.269], [7.765, 2.322, 18.847], [6.635, 3.141, 11.145], [7.444, 9.208, 20.119], [7.862, 5.125, 16.044], [2.454, 8.084, 12.749], [4.354, 1.395, 14.697], [0.339, 5.54, 20.923], [8.264, 7.317, 19.677], [4.319, 1.698, 16.678], [5.375, 9.462, 16.387], [0.928, 2.511, 14.715], [4.472, 1.315, 12.72], [0.422, 3.501, 18.11], [0.096, 9.275, 11.702], [6.076, 5.702, 15.447], [5.691, 4.318, 11.863], [6.194, 3.86, 18.186], [3.71, 10.516, 19.33], [7.63, 10.43, 15.486], [2.2, 3.399, 17.11], [0.941, 6.988, 17.125], [9.918, 7.298, 16.552], [6.214, 7.127, 14.182], [4.073, 3.909, 11.733], [0.661, 8.107, 12.733], [9.81, 2.543, 19.606], [7.853, 8.8, 16.576], [3.097, 7.451, 19.802], [6.121, 9.03, 18.632]]}, "run_times": ["melt and quench of 2 cells with the learned potential PET-MAD, 64 runs (172 atoms): 2,296 to 7,483 s each on 4 vCPUs (AMD EPYC, Intel Xeon).", "r²SCAN relaxation, 128 runs (172 atoms): 174 to 1,281 s each on 16 vCPUs (AMD EPYC, Intel Xeon).", "HSE06 single point, 4 runs (172 atoms): 741 to 2,002 s each on 16 vCPUs (AMD EPYC, Intel Xeon)."]}